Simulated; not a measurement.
{"formula": "PtHg2", "space_group": "P4/mmm", "property": "sound speeds, the Debye temperature, and rough estimates of the thermal conductivity", "method": {"name": "Christoffel's equation for sound, starting from the crystal as relaxed in PBEsol", "program": "dft", "run_in": "PBEsol", "by_quantity": ["Debye temperature, longitudinal speed of sound, transverse speed of sound: PBEsol, from the elastic constants"], "in_general": "The elastic constants, from strained cells in the ground state's own method, give the speeds and the Debye temperature. Cahill's model gives the conductivity of a glass, and Slack's formula a rough one for the crystal, with no scattering calculated and the anharmonicity guessed from Poisson's ratio. In our test on 51 measured crystals, with r²SCAN's elastic constants, Slack's was typically off by a factor of 2.6, either way. The ground state's own program gives the stresses. Our own scripts fit the elastic constants to them, and apply the published formulas."}, "structure": {"cell": {"a": 4.725, "c": 2.927}, "sites": [["Pt", "1a", 0, 0, 0], ["Hg", "2e", 0, 0.5, 0.5]], "relaxed_in": "PBEsol", "starting_structure": "a measured one from the Crystallography Open Database"}, "values": {"longitudinal_sound_speed_of_a_polycrystal_in_km/s": 3.16, "shear_sound_speed_of_a_polycrystal_in_km/s": 1.45, "Debye_mean_of_the_sound_speeds_in_km/s": 1.6, "highest_sound_speed_in_any_direction_in_km/s": 3.83, "lowest_sound_speed_in_any_direction_in_km/s": 0.79, "acoustic_impedance_of_a_polycrystal_in_MRayl": 47.9, "Debye_temperature_from_the_elastic_constants_in_K": 170, "least_lattice_thermal_conductivity_at_300_K_by_Cahill's_model_in_W/(m_K)": 0.42, "lattice_thermal_conductivity_at_300_K_by_Slack's_formula_in_W/(m_K)": null}, "notes_on_the_results": {"notes": ["Sound, from the elastic constants by the DFT code's PBEsol: in a polycrystal 3.16 km/s lengthwise and 1.45 in shear, from a bulk modulus of 109 GPa, a shear modulus of 31.9 GPa and a density of 15.15 g/cm³. Its acoustic impedance is 47.9 MRayl.", "The three waves' speeds in km/s are 3.35, 1.54 and 0.79 along a; 3.83, 1.54 and 1.54 along c. Over all directions they range from 0.79 to 3.83.", "Debye temperature: 170 K, from a mean speed of 1.60 km/s, which is over the single crystal's directions and weights the slowest waves most.", "Cahill's model gives 0.42 W/(m K) at 300 K for the conductivity that its lattice would have as a glass, which is roughly the least that it could have.", "In PBEsol it is a metal, whose electrons carry and scatter heat, so Slack's estimate is left out."]}, "run_times": {"this_calculation": ["PBEsol relaxation in a fixed cell for the elastic constants, 4 runs (3 atoms, 6,400 k-points, 1 step): 5 to 10 s each on 16 vCPUs, summing to 34 s."]}}